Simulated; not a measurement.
{"formula": "Cu(C4H4N2)(NO3)2", "space_group": "Pmna", "property": "a calculation that gave no result", "of": {"calculation": "magnetocrystalline anisotropy", "settings": {"functional": "r2SCAN", "self-consistent": false}}, "method": {"name": "magnetocrystalline anisotropy, for the crystal as relaxed in r²SCAN+rVV10", "program": "dft"}, "notes": ["The remaining notes are on the crystal's structure and ground state.", "Without a U, the gap in r²SCAN+rVV10 of a compound with moments on an open d shell can be several times too narrow.", "r²SCAN+rVV10 can choose the wrong magnetic order, or give one to a crystal that really has none."], "structure": {"cell": {"a": 6.624, "b": 5.085, "c": 11.557}, "sites": [["Cu", "2a", 0, 0, 0], ["C", "8i", 0.1045, 0.1731, 0.4357], ["O", "4h", 0, 0.0137, 0.8272], ["O", "4h", 0, 0.3309, 0.7015], ["O", "4h", 0, 0.4194, 0.886], ["N", "4e", 0.2941, 0, 0], ["N", "4h", 0, 0.2625, 0.8032], ["H", "8i", 0.19, 0.3102, 0.3836]], "relaxed_in": "r²SCAN+rVV10", "starting_structure": "a measured one from the Crystallography Open Database"}, "ground_state": {"method": "r²SCAN+rVV10", "program": "dft", "energy_above_hull_meV_per_atom": 595, "magnetic_order": "antiferromagnetic"}, "notes_on_the_results": {"notes": ["The anisotropy is not settled, since the spins' response to spin–orbit coupling comes out unstable. An unstable response may be the method's fault, or the calculated collinear order may be no minimum."]}, "run_times": {"this_calculation": ["r²SCAN single point with force-theorem magnetic anisotropy, stopped by an error, 3 runs (76 atoms, 12 k-points, spin-polarised): 5.1 to 5.8 min each on 16 vCPUs (AMD EPYC), summing to 16 min."]}}